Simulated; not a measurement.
{"formula": "Fe3Pt", "space_group": "Pm-3m", "property": "dilute substitutional solute", "of": {"solute": "Zr"}, "method": {"name": "r²SCAN supercell, relaxed in a fixed cell and corrected for its strain", "program": "dft", "known_error": "In pure non-magnetic metals, plain r²SCAN missed 22 measured heats of solution by 0.13 eV on average and up to 0.5, 32 changes of volume by 0.6 Å³ and up to 3.8, with transition metals' the worst, and 18 bindings with a vacancy by 0.07 eV and up to 0.2, and all three heats at saturation were 0.3 to 0.7 eV too high; no compound was checked; no magnet was checked in this functional."}, "notes": ["One atom of Zr took the place of one of Fe or Pt in a ferromagnetic supercell of 64 atoms that repeats every 10.6 Å, and the atoms were relaxed in the fixed cell. Each of two unlike sites was calculated.", "The values leave out spin–orbit coupling.", "The remaining notes are on the crystal's structure and ground state.", "A real form can lie above another if it is made at high pressure or temperature. DFT can also misrank two forms, as r²SCAN puts rutile above anatase, and hcp Co above bcc.", "r²SCAN puts the magnetic metals Cr, Fe and Co too low in energy beside many of their compounds, so one that has been made can seem unstable, most of all where that element is among its competing phases.", "r²SCAN can give a metal moments that are too large, or that the real one lacks, and can choose the wrong order."], "caution": "The crystal's structure or ground state is in some doubt; see the notes after the results.", "structure": {"cell": {"a": 3.746}, "sites": [["Fe", "3c", 0, 0.5, 0.5], ["Pt", "1a", 0, 0, 0]], "relaxed_in": "r²SCAN", "starting_structure": "a measured one from the Crystallography Open Database"}, "values": {"heat_of_solution_from_its_element_eV": null, "heat_of_solution_at_saturation_eV": null, "change_of_volume_Å3_per_solute_atom": null}, "ground_state": {"method": "r²SCAN", "program": "dft", "energy_above_hull_meV_per_atom": 52, "magnetic_order": "ferromagnetic"}, "notes_on_the_results": {"notes": ["With the Zr on Fe, a check fails. The crystal itself has a lower form, into which the defect lets it relax. With the atom put back, the supercell of 64 atoms relaxes to 11 meV per atom under the crystal, or 0.68 eV in all. There Fe has moved furthest, by 0.20 Å, and to within 0.1 Å the space group is Im-3. So the numbers below are only as calculated, and none counts as a value.", "Its heat of solution on Fe is −0.56 eV, counted from ω-Zr (space group P6/mmm, lower in r²SCAN than its usual form), so dissolving it gives off heat. By these energies the host lies above a mixture of other phases, and so can't grow in equilibrium. The conditions that those would set stand in for its growth, with a chemical potential, counted from the element at 0 K, of −0.07 eV for Fe. The heat would be 1.28 eV on Pt. At saturation the heat on Fe is 2.07 eV, with chemical potentials, counted from the elements at 0 K, of −2.63 eV for Zr and −0.07 eV for Fe, in equilibrium with solid Fe₅Pt from Alexandria, solid FePt from the Materials Project and solid ZrPt₃ from the Materials Project. That heat depends on how stable solid Fe₅Pt really is, for which only a predicted structure was used. The higher the heat at saturation, the less dissolves. The host lies 50 meV per atom above its competing phases of other formulas, and is taken as level with them for the chemical potentials, which is a convention: setting them by the host and some of those phases could move a heat by many times that much.", "With the Zr on Fe, relaxing moves the nearest atoms: 8 Fe by 0.05 to 0.20 Å outwards; 4 Pt by 0.06 Å outwards. The Zr stays on the site, and as nearest neighbours has 8 Fe at 2.70 to 2.84 Å and 4 Pt at 2.71 Å. By the cell's stress and the host's bulk modulus, each atom of Zr would swell the crystal by 8.7 Å³, or 66% of a mean atom's volume. For the fixed cell's strain, 0.03 eV has been taken off its energy there. For a large misfit, larger cells changed the heats by up to 0.2 eV in our three tests, and may change them by more. The solute is set against the supercell relaxed without it, which lies 0.68 eV under the undistorted crystal. The Zr has a moment of 0.39 μB, against the host's. It changes the crystal's net moment by −7.01 μB.", "With the Zr on Pt, a check fails. The crystal itself has a lower form, into which the defect lets it relax. With the atom put back, the supercell of 64 atoms relaxes to 11 meV per atom under the crystal, or 0.68 eV in all. There Fe has moved furthest, by 0.20 Å, and to within 0.1 Å the space group is Im-3. That bears only on a much dearer site's figure.", "No site between the atoms was calculated. Each cell was relaxed again after the Zr had been pushed 0.3 Å off its place, so that no symmetry could hold it. That lowered the cell's energy by 0.39 eV for the lone Zr on Fe and 0.65 eV for the lone Zr on Pt, and the results above are for those forms. A lower form may still have been missed. Zero-point motion and the entropy of vibrations are left out.", "The remaining notes are on the crystal's structure and ground state.", "The crystal lies 52 meV per atom above another structure of this formula, one from Alexandria in space group Pm-3n."]}, "run_times": {"this_property": ["Choice of a supercell: 3 s on 16 vCPUs (AMD EPYC).", "r²SCAN single point (4 atoms, 3,456 k-points, spin-polarised): 11 s on 4 vCPUs (AMD EPYC).", "r²SCAN single point, 2 runs (4 atoms, 3,456 k-points, spin-polarised): 13 to 15 s each on 4 vCPUs (AMD EPYC).", "r²SCAN single point, 11 runs (64 atoms, spin-polarised): from 27 s to 3.4 min (both of those: 3×3×3 k-mesh) on 16 vCPUs (AMD EPYC), summing to 23 min.", "r²SCAN single point, 4 runs (64 atoms, 6×6×6 k-mesh, spin-polarised): 11 to 16 min each on 32 vCPUs (Intel Xeon), summing to 59 min.", "r²SCAN relaxation in a fixed cell, 8 runs (64 atoms, 3×3×3 k-mesh, spin-polarised): from 44 s (4 steps) to 14 min (13 steps) on 16 vCPUs (AMD EPYC), summing to 41 min.", "Together these used 49 vCPU-hours.", "Its runs, timed or not, include those on the perfect crystal, but not any shared ones behind its elements' energies and its competing phases."]}}